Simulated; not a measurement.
{"formula": "Lu5GaS9", "space_group": "P-1", "property": "point defect", "of": {"defect": "Si on Ga's site"}, "method": {"name": "HSE06 supercell at one k-point, with the atoms held where r²SCAN left them after a search in PBEsol, and corrected for its size", "program": "VASP 6.6.1, with our DFT code for the band gap and the permittivities, and pydefect 0.10.1 for the correction"}, "notes": ["Charges from +1 to −1 were calculated, in a supercell of 60 atoms whose images lie 11.4 Å apart. There, at one mean-value k-point, away from Γ, VASP relaxed eleven defect structures with PBEsol, and then, with r²SCAN, the best at each charge that the defect held. A relaxation stops, often at its first step in the second functional, once it is predicted to gain under 4 meV more in the first or 8 meV in the second, and that gain is counted. One that runs out of steps may have up to 50 meV left. The size correction (after Kumagai and Oba) uses a static permittivity of 12.2 to 13.5 by axis.", "Only the nearest neighbours are listed, so longer bonds may be left out.", "The remaining notes are on the crystal's structure and ground state.", "The gap in r²SCAN is typically 20 to 30% too narrow, by our tests."], "caution": "Some of these results are doubtful; see the notes after them.", "values": {"host_band_gap_eV": 2.76, "stable_charges": [1, 0], "transition_levels": [{"charges": "+1/0", "above_valence_band_eV": 2.71, "below_conduction_band_eV": 0.05, "kind": "shallow donor"}]}, "structure": {"cell": {"a": 7.745, "b": 10.045, "c": 10.147, "alpha": 106.29, "beta": 100.27, "gamma": 101.86}, "sites": [["Lu", "2i", 0.0358, 0.1891, 0.4565], ["Lu", "2i", 0.1375, 0.8537, 0.2227], ["Lu", "2i", 0.2486, 0.4896, 0.0101], ["Lu", "2i", 0.3097, 0.8218, 0.8782], ["Lu", "2i", 0.361, 0.1575, 0.7668], ["Ga", "2i", 0.3772, 0.5978, 0.4747], ["S", "2i", 0.0484, 0.6678, 0.9572], ["S", "2i", 0.0869, 0.9819, 0.8147], ["S", "2i", 0.1396, 0.3217, 0.7359], ["S", "2i", 0.1884, 0.6634, 0.6097], ["S", "2i", 0.2324, 0.0038, 0.4942], ["S", "2i", 0.3258, 0.3508, 0.3996], ["S", "2i", 0.3493, 0.6766, 0.2794], ["S", "2i", 0.418, 0.9923, 0.1545], ["S", "2i", 0.4801, 0.3338, 0.0393]], "relaxed_in": "r²SCAN", "starting_structure": "a measured one from the Crystallography Open Database"}, "ground_state": {"method": "r²SCAN", "program": "our DFT code", "energy_above_hull_meV_per_atom": 0, "magnetic_order": "none"}, "notes_on_the_results": {"notes": ["VASP then ran HSE06 on four of the defect's structures and on the perfect cell, with the atoms held. Those are the states that were stable in r²SCAN or might become so, and the hybrid hasn't tested any other charge. The valence-band top is the perfect cell's highest level, moved by r²SCAN's step from its k-point to the true top, and the gap of 2.8 eV is HSE06's by our DFT code.", "As the Fermi level rises through the gap, the defect's charge goes from +1 to 0. (+1/0) is shallow: no deeper state of its electron was found, and a hydrogen-like model with a calculated band mass of 0.58 free-electron masses binds it by roughly 0.047 eV. No negative state was found to be stable in the gap (though the crossing (+1/−1) lies only 0.20 eV inside the conduction band).", "Counting from the valence-band top, the study from r²SCAN's energies, in the same gap, has (+1/0) shallow, about 0.047 eV from the conduction-band bottom by a hydrogen-like model.", "At a charge of +1, it has 4 S at 2.11 to 2.18 Å, where Ga had 4 S at 2.25 to 2.32 Å.", "At a charge of −1 the extra electrons spread widely from each of the search's usual starting structures that settled in PBEsol, whose conduction band lies too low. So four distorted starting structures were relaxed again at a k-point where that band lies 0.25 eV higher. The lowest structure that kept those electrons localised was relaxed in r²SCAN at the usual k-point, and kept them there too.", "These further numbers aren't settled. Another state at a charge of 0 isn't counted, since some of the charge is in a band. If it is counted, then by HSE06's own states, at +1, 0 and −1, (+1/0) lies 0.11 eV inside the conduction band. The energy of so spread an electron depends on the cell. At its one k-point, the perfect crystal's lowest empty level lies 0.37 eV above the conduction-band bottom, and the electron gains up to 0.09 eV by exchange with itself.", "A shallow level's depth isn't the hybrid's own, since the model takes its mass and permittivity from the study in r²SCAN. HSE06 often makes so wide a gap too narrow, by a few tenths of an eV or, in the widest, by over 2 eV, so levels may lie further from one edge or both than is given, and one just inside the true gap may be missed."], "on_the_method": {"known_error": "Twenty donors' levels were 0.13 eV from measured ones on average, but the eight deeper than 0.1 eV were 0.3 off and the worst 1.2."}}, "run_times": {"this_property": ["Our DFT code, r²SCAN single point (30 atoms, 12 k-points): 46 s on 4 vCPUs (Intel Xeon).", "Our DFT code, HSE06 single point (30 atoms, 12 k-points): 3.4 min on 32 vCPUs (Intel Xeon).", "Our DFT code, r²SCAN single point with band energies (30 atoms, 36 k-points, bands at 4 k-points): 12 s on 16 vCPUs (AMD EPYC).", "Our DFT code, r²SCAN DFPT Γ-point phonons, permittivity and Born charges with their ground state (30 atoms, 36 k-points, further k-points of its own for the field's response): 5.4 min on 16 vCPUs (AMD EPYC).", "pydefect, finite-size charge corrections, 16 runs: 1 to 4 s each on 4 vCPUs, summing to 38 s.", "Its runs, timed or not, include those on the perfect crystal, and the semilocal search for the defect's structures."]}}